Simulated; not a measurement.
{"film": "Ir", "face": "Ir(111)", "precursor": "Ir(hfac)(CO)2", "co_reactants": ["Zn(C2H5)2"], "abbreviations": {"Hhfac": "hexafluoroacetylacetone (enol), C5H2O2F6", "hfac": "hexafluoroacetylacetonate, C5HO2F6"}, "about": "A calculated cycle of thermal atomic layer deposition (ALD), in growth on one face of the film itself, so it says nothing of nucleation on another material. Its values are calculated, and use a measurement only where they say so. The precursor and the process may never have been tried, and volatility wasn't calculated. * marks an adsorbed species, (g) a gas and (s) a solid. Formulas show which atoms are joined, and no multiple bonds.", "caveat": "In rev-vdW-DF2's tests of this slab with Cl, CO and an adatom, a finer k-mesh than the energies' moved an energy of adsorption by up to 0.02 eV (1.0%), a wider cell (where the site was the same) by 0.05 eV (2.3%), and more held layers by 0.06 eV (2.9%), where the percentages are of those energies' mean size.", "series": ["Thermal ALD on Ir(111) with Zn(C2H5)2, in which the metal's precursor changes", "Thermal ALD on Ir(111) from Ir(hfac)(CO)2, in which the co-reactant changes", "Thermal ALD from Ir(hfac)(CO)2 and Zn(C2H5)2, in which the film or its face changes"], "conditions": "Ir(hfac)(CO)2 at 10 Pa for 2 s, then Zn(C2H5)2 at 100 Pa for 10 s, each followed by 5 s in vacuum.", "method": {"slab": "The slab was cut from the crystal at rev-vdW-DF2's lattice (a = 3.859 Å), and is 11.1 Å thick, with its lowest 67% of atoms held.", "dft": "Plane-wave PAW DFT in our DFT code. Each adsorbed fragment and each step was calculated alone on a slab about 11 to 14 Å wide. Learned potentials proposed poses and paths, and rev-vdW-DF2 gave the structures and the adsorbates' harmonic vibrations. r²SCAN+rVV10, optB88-vdW and RPBE are single points on those. optB88-vdW is close kin to rev-vdW-DF2, so their agreement shows little. RPBE has no dispersion, and can leave a molecule unbound on those structures, which acts as a false barrier to its landing, so its kinetics means little for bulky precursors.", "network": "The steps were listed by rule: the loss of each ligand, the scissions of small fragments, chosen transfers of H and of ligands, and the ways to volatile products. A step outside that list may be faster. A metal complex or silane that any of our cycles doses is taken only in the pose in which it lands, even where a step makes it on the face. Some have a form that is lower by 0.2 to about 2 eV, so such a step can be far too slow. A larger ligand breaks down only by the one or two routes that a rough search with the learned potential PET-MAD found easiest, and takes H in one order. That choice matters: for one Ru precursor, adding other cycles' carbon fragments cut the growth 7 to 600 times, and the precursor's own deposition thousands of times. The co-reactant by itself runs on all this cycle's steps, which depend on the precursor's ligands, so its own deposit, and whether growth counts as self-limited, can differ greatly between cycles on one face.", "rates": "Harmonic transition-state theory, on the adsorbates' own modes less a saddle's lowest, with those under 50 cm⁻¹ raised to that, and ideal gases with their full entropy. There's no tunnelling, and equivalent paths count once. Diffusion and a molecule's landing in its adsorbed state are assumed to have no barrier. An atom joins or leaves a solid, with no barrier, as a bare adatom. On a flat face a lone one usually lies well above the solid, so the last ligand may leave more easily at a real step or island. A metal atom can also do so with one of the face's O, as at a kink, and in a further run with one halogen. Either can give etching, which may or may not be real. Where DFT's layers of a compound film's own elements, or of Al or Zn, gather into islands, atoms also pass straight between those and the solids, which can speed etching as well as growth, though a step's values are a lone adatom's. Other atoms first have to leave theirs.", "simulation": "Our own mean-field rate equations, with 15 sites a nm² and nothing fitted to measurements, ran from the clean face for up to 100 cycles. Residues can go on building up for thousands, so even a growth that isn't marked as still changing may later fall, or stop. By-products never return, one with a metal, Si or B but no C or H leaves no faster than its vapour pressure in that functional allows (where it isn't also a reactant, and the calculated solids and 100 Pa of O2 can make it up; RPBE's is often many powers of ten above the others', and can give false etching), and the face keeps its structure. In a cycle, residues stay on top and block the face, and a solid that their chemical potentials favour is only noted. The precursor was also run by itself, on the steps that all its cycles on this face share, and once more with its metal's carbides, nitrides, oxides and phosphides free to grow and one atomic layer of the film within reach. Any carbon of its own can also become graphite, with no barrier, in a third such run, and in no other. In those three its own O, and its N except on a nitride, are crowded as its other fragments are. No other solid has a surface of its own, so the model can miss the growth of an oxide that ends a real window. The cycles ended sooner only where they repeated exactly, or were very slow to integrate. Any others are marked as still changing if their deposit varied by over 5% plus 0.005 atoms a nm² in the last 30, unless they swing. A swing's mean can depend on the time steps. Bare foreign adatoms that are under 1e-20 a site name no solid, unless the face also holds islands of them, or bare carbon chains.", "crowding": "A fragment's binding weakens as in DFT's layers of it, or of one with the same two or more atoms other than H, and steeply beyond the densest, which a small cell can make too sharp for a large ligand. Any other, and NH3, is raised by the layer's spreading pressure times its van der Waals footprint, and if it's volatile by at most its binding. Any attraction in DFT's layers is left out, unless single atoms gather into islands. A gas with a calculated vapour pressure counts as volatile above 1e-4 Pa, a sharp switch that can itself start or stop the growth. Only this cycle's own layers lend their curves, so another cycle on this face may crowd the same fragment differently. A molecule that may lie on top of the layer takes almost no room, so one that evaporates slowly can pile up past a layer. A metal complex's saddle is raised as its reactants are, and any other by the mean of its two sides. There are no hydrogen bonds between unlike species, so NH3 and H2O are hindered too much. In 5678 of our rev-vdW-DF2 calculations of a fragment or a saddle in a layer of another, made after this rule was chosen, the mean rise was 0.52 eV, and 0.80 eV by this rule, whose mean error was 0.50 eV (77% of the rises' mean size). 40% of those layers were of O, CO, Cl or F, and 75% on pure metals. A full layer can jam, since a step's products need their whole size in it, which can give a false lack of growth. Growth can be very sensitive to those sizes: making one residue 7% smaller cut one cycle's a hundredfold, and giving fragments that differ only in H their own sizes, in place of one, moved some onsets by over 200 K, in several functionals alike. The model also assumes that H crowds only H, that bare metal atoms crowd only each other, that a co-reactant's own O, N, halogen, Si, B, Al or Zn species crowd only each other (but for O beside a halide or oxide precursor), and that all the rest crowd each other. In DFT's layers those groups do crowd each other. The assumption stands in for a real layer's defects and for reactions on top of it, so the groups' amounts can add up to more than a real face holds. One further run has a single group. Where a layer was calculated in two cells, and its lone fragment binds more strongly in the wider one than in the narrower, that gain is left out, as is any smaller repulsion."}, "checks_against_measurements": ["This model missed our pass mark against published processes (70% of each outcome right, and temperatures within 50 K, better than guessing their median and 75% in order). So did an earlier version, whose cases guided its changes. It ran at its own doses, on flat faces, and is fitted to no case, but wasn't built blind to any. Growth counted, self-limited or not, at any temperature that the paper tried, unless one foreign solid stayed favoured. The figures are rev-vdW-DF2's. Its new cases are too few for a pass. Of 6 processes that grew the metal, it grew it in 3, but all of those are just old cases with one more dose. In 6 that grew an oxide or a nitride, it grew no metal, but nothing else either. For 7 precursors, its temperatures of decomposition were a mean 219 K from the published ones (42% of the absolute temperature; +162 K with its sign), or 120 K (23%; +40 K) if their carbon can become graphite, against 85 K for guessing their median. Many of the published ones are only upper bounds, and one is disputed. On the old cases, which are no test of the changes, it grew the metal in 19 of the 24 that did (RPBE in 4, and rev-vdW-DF2 in 2 if every adsorbate crowds every other), and wrongly in 3 of the 11 that didn't. It was off by 78 K (16%; +58 K) in 18 lowest reported temperatures of growth, against 47 K for guessing, and by 267 K (50%; +255 K) in 8 of decomposition, or 126 K (24%; +37 K) with graphite, against 86 K. Temperatures outside 50 to 650 °C count as those ends, and without graphite 9 of the 15 precursors didn't decompose below 650 °C. Most of the processes that grew the metal burn the ligands of Ru, Rh or Ir, and none confirms the model's growth from a chloride, or of a silicide or an aluminide.", "Against the tabulated enthalpies of 26 whole reactions of 12 precursors (halides, carbonyls and RuO₄), for each molecule of precursor, the mean absolute error was 1.57 eV (47% of the mean size) in rev-vdW-DF2, 1.59 (47%) in r²SCAN+rVV10, 1.94 (57%) in optB88-vdW and 1.76 (52%) in RPBE. Every one was too far uphill in every method, so the methods' spread doesn't show this error. VASP repeated three of them in all but RPBE, and was a further 0.05 to 0.36 eV uphill (2% to 13% of the error). In rev-vdW-DF2, 93 differences between them of over 0.3 eV (5.1 on average) were 15% off, and 95% had the right sign. So rev-vdW-DF2 missed our pass mark (0.5 eV and 15%). For 3 that burn two precursors' ligands, the mean absolute error was 5.53 eV (8.9% of the mean size) in rev-vdW-DF2, 4.46 (7.1%) in r²SCAN+rVV10, 5.67 (9.1%) in optB88-vdW and 4.88 (7.8%) in RPBE. So rev-vdW-DF2 missed our pass mark (the same).", "Against 15 barriers of small molecules on Ru, Rh, Ir and NiAl, derived from measurements (three are those of functionals that match molecular beams, one of them RPBE), the mean absolute error was 0.41 eV (46% of the mean size) in rev-vdW-DF2, 0.50 (55%) in r²SCAN+rVV10, 0.35 (39%) in optB88-vdW and 0.16 (18%) in RPBE. On average rev-vdW-DF2 put the 7 from the gas 0.56 eV (77%) too low, the 5 splittings on the surface 0.29 eV (31%) too low and the 3 recombinations 0.28 eV (22%) too high. In rev-vdW-DF2, 29 differences between them of over 0.2 eV (0.87 on average) were 58% off, and 86% had the right sign. So rev-vdW-DF2 missed our pass mark (0.2 eV and 25%, with differences under 50% off and 85% right in sign). RPBE met it. Trends between faces are barely tested. No measured case had a halogen, a precursor or a large ligand, or was on Mo or a silicide.", "Against 9 binding energies of H, O and small molecules on Ru, Rh and Ir, derived from measurements, the mean absolute error was 0.33 eV (29% of the mean size) in rev-vdW-DF2, 0.49 (43%) in r²SCAN+rVV10, 0.33 (29%) in optB88-vdW and 0.29 (25%) in RPBE. In rev-vdW-DF2, all of them were too strong. RPBE's error is mostly that of NH₃ and two alkanes, which it binds too weakly or not at all. In rev-vdW-DF2, 7 differences between them of over 0.2 eV (0.61 on average) were 25% off, and 100% had the right sign. So rev-vdW-DF2 missed our pass mark (0.2 eV and 25%, with differences under 50% off and 85% right in sign). Trends between faces are barely tested. No measured case had a halogen, a precursor or a large ligand, or was on Mo or a compound."], "this_network": {"fragments": 62, "steps": {"with a saddle": 86, "with no saddle on their lowest proposed path": 1, "with an estimated top": 3, "dropped, since a fragment of theirs falls apart by itself": 1}, "layers": 14}, "how_steps_are_given": "Each functional's list is the reaction energy and the barrier (electronic, in eV), and log10 of the rate constant per second at 200, 300 and 400 °C. All are for the bare face, and count from reactants that lie apart, so crowding changes them. A rate is the constant times each reactant's coverage, and a landing's is for one site at its dose's pressure. The bonds and the prefactor are rev-vdW-DF2's, and the prefactor goes with the electronic barrier at 300 °C. The lists of fastest steps rank only scissions, chosen transfers and desorption, and not additions or most other reverse steps, which may be faster.", "cycle": {"simulation": "rev-vdW-DF2's at 375 °C", "outcome": "self-limited growth, with solid C favoured", "its last cycle's balance for each Ir atom, to two figures, without traces but with side reactions, which an endless supply of gas can make huge": "Ir(hfac)(CO)2(g) + 540000 Zn(C2H5)2(g) → Ir(s) + 0.69 Zn(C2H5)(hfac)(g) + 540000 Zn(g) + 0.62 CF3CHO(g) + 720000 C2H4(g) + 240000 C2H6(g) + 120000 C2H2(g) + 2 CO(g) + 430000 H2(g) + 1.4 CH4(g)", "route": "One closed route along that cycle's net flows, for one unit of Ir. Others run beside it, so its net reaction needn't be the balance.", "net": {"reaction": "Ir(hfac)(CO)2(g) + Zn(C2H5)2(g) → Ir(s) + Zn(C2H5)(hfac)(g) + C2H4(g) + 2 CO(g) + 1/2 H2(g)", "electronic energy, and free energy at 200, 300 and 400 °C with each gas at 1 bar, in eV": {"rev-vdW-DF2": [1.21, -0.75, -1.11, -1.47], "r²SCAN+rVV10": [1.29, -0.68, -1.04, -1.39], "optB88-vdW": [1.21, -0.75, -1.11, -1.47], "RPBE": [1.37, -0.59, -0.95, -1.31]}, "agreement": "The functionals agree on the sign at 300 °C, where they differ by up to 0.16 eV, or 15% of its mean size.", "by_other_methods": {"about": "Enthalpy at 298 K, partly from measurement. The gases and the solid's free atoms are in each method, in Gaussians, with rev-vdW-DF2's vibrations. The atoms condense by their elements' measured enthalpies of sublimation (CRC Handbook, 2000), and a compound forms from its elements in rev-vdW-DF2. It has no spin–orbit coupling, whose lowering of a heavy atom would put deposition further downhill. No rate or simulation uses it. Against the tabulated enthalpies of 12 reductions of gaseous halides and oxides by H₂, the mean absolute error was 0.46 eV (20% of the mean size) in ωB97M-V, 0.55 (23%) in ωB97M(2) and 0.35 (15%) in CCSD(T). So ωB97M-V missed our pass mark (0.5 eV and 15%). On the 26 reactions by which the slabs' methods were checked, the mean absolute error was 0.72 eV (21% of the mean size) in ωB97M-V, 0.85 (25%) in ωB97M(2) and 0.32 (9.4%) in CCSD(T). On the 3 that burn ligands, the mean absolute error was 1.68 eV (2.7% of the mean size) in ωB97M-V, 1.68 (2.7%) in ωB97M(2) and 0.32 (2.1%) in CCSD(T) (on the 1 that gave a value). No scored case had Rh or Ir.", "enthalpy_at_25_°C_eV": {"CCSD(T)": 0.58, "ωB97M-V": 0.3, "ωB97M(2)": 1.09}}}, "doses": [{"dose": "Ir(hfac)(CO)2", "sum": "Ir(hfac)(CO)2(g) + C* → Ir(s) + 2 CC(CF3)O* + 2 CO(g) + 1/2 H2(g)", "steps": [{"step": "Ir(hfac)(CO)2(g) → Ir(hfac)(CO)2*", "rev-vdW-DF2": [-2.85, 0.0, 3.6, 3.5, 3.5], "r²SCAN+rVV10": [-3.62, 0.0, 3.6, 3.5, 3.5], "optB88-vdW": [-2.84, 0.0, 3.6, 3.5, 3.5], "RPBE": [-0.07, 0.0, -2.3, -2.4, -2.4]}, {"step": "Ir(hfac)(CO)2* → Ir(hfac)(CO)* + CO*", "rev-vdW-DF2": [-0.17, 0.32, 9.6, 10.3, 10.7], "r²SCAN+rVV10": [-0.23, 0.28, 10.1, 10.6, 11.0], "optB88-vdW": [-0.2, 0.3, 9.8, 10.4, 10.8], "RPBE": [-0.38, 0.22, 10.6, 11.1, 11.4], "bonds_at_the_saddle": "Ir–C 2.92 Å", "log10_prefactor": 13.1}, {"step": "Ir(hfac)(CO)* → Ir(hfac)* + CO*", "rev-vdW-DF2": [-0.08, 0.44, 8.3, 9.2, 9.9], "r²SCAN+rVV10": [0.15, 0.65, 6.2, 7.4, 8.3], "optB88-vdW": [-0.07, 0.43, 8.5, 9.4, 10.0], "RPBE": [-1.31, 0.0, 13.0, 13.1, 13.1], "bonds_at_the_saddle": "Ir–C 2.72 Å", "log10_prefactor": 13.1}, {"step": "Ir(hfac)* → Ir(CF3C(O)CC(CF3)O)* + H*", "rev-vdW-DF2": [0.0, 1.24, 1.0, 2.9, 4.4], "r²SCAN+rVV10": [-0.38, 1.02, 3.4, 5.0, 6.1], "optB88-vdW": [0.13, 1.4, -0.7, 1.6, 3.2], "RPBE": [1.36, 2.58, -13.3, -8.8, -5.6], "bonds_at_the_saddle": "C–H 1.50 Å", "log10_prefactor": 13.9}, {"step": "Ir(CF3C(O)CC(CF3)O)* → Ir* + CF3C(O)CC(CF3)O*", "rev-vdW-DF2": [0.37, 1.01, 2.5, 4.5, 5.8], "r²SCAN+rVV10": [0.48, 1.1, 1.5, 3.6, 5.1], "optB88-vdW": [0.31, 0.95, 3.2, 5.0, 6.3], "RPBE": [0.12, 0.87, 4.0, 5.7, 6.8], "bonds_at_the_saddle": "Ir–O 2.61 Å", "log10_prefactor": 13.4}, {"step": "CF3C(O)CC(CF3)O* → CC(CF3)O* + CF3CO*", "rev-vdW-DF2": [-0.19, 0.61, 6.9, 7.9, 8.6], "r²SCAN+rVV10": [-0.28, 0.56, 7.4, 8.3, 9.0], "optB88-vdW": [-0.11, 0.7, 5.9, 7.1, 7.9], "RPBE": [-0.24, 0.77, 5.0, 6.4, 7.3], "bonds_at_the_saddle": "C–C 1.98 Å", "log10_prefactor": 13.2}, {"step": "CF3CO* + C* → CC(CF3)O*", "rev-vdW-DF2": [0.12, 0.76, 4.9, 6.3, 7.3], "r²SCAN+rVV10": [0.22, 0.85, 4.0, 5.5, 6.6], "optB88-vdW": [0.13, 0.78, 4.7, 6.1, 7.1], "RPBE": [0.18, 0.81, 4.3, 5.8, 6.9], "bonds_at_the_saddle": "C–C 2.04 Å", "log10_prefactor": 13.0}, {"step": "CO* → CO(g)", "times": "2", "rev-vdW-DF2": [2.18, 2.18, -6.5, -2.7, 0.0], "r²SCAN+rVV10": [2.43, 2.43, -9.2, -4.8, -1.8], "optB88-vdW": [2.13, 2.13, -6.0, -2.3, 0.4], "RPBE": [1.8, 1.8, -2.5, 0.7, 2.9], "log10_prefactor": 16.5}, {"step": "2 H* → H2*", "times": "1/2", "rev-vdW-DF2": [0.96, 1.01, 4.0, 6.0, 7.3], "r²SCAN+rVV10": [1.18, 1.19, 2.2, 4.4, 6.0], "optB88-vdW": [0.88, 0.95, 4.7, 6.5, 7.8], "RPBE": [0.77, 0.93, 4.9, 6.7, 7.9], "bonds_at_the_saddle": "H–H 0.76 Å", "log10_prefactor": 14.9}, {"step": "H2* → H2(g)", "times": "1/2", "rev-vdW-DF2": [0.05, 0.05, 11.1, 11.0, 11.0], "r²SCAN+rVV10": [0.06, 0.06, 11.0, 10.9, 10.9], "optB88-vdW": [0.06, 0.06, 11.0, 10.9, 10.9], "RPBE": [-0.02, 0.0, 11.8, 11.6, 11.5], "log10_prefactor": 11.4}, {"step": "Ir* → Ir(s)", "reaction_energy_eV": {"rev-vdW-DF2": -1.83, "r²SCAN+rVV10": -1.93, "optB88-vdW": -1.73, "RPBE": -1.72}}]}, {"dose": "Zn(C2H5)2", "sum": "Zn(C2H5)2(g) + 2 CC(CF3)O* → Zn(C2H5)(hfac)(g) + C2H4(g) + C*", "steps": [{"step": "CC(CF3)O* → CF3CO* + C*", "rev-vdW-DF2": [-0.12, 0.64, 6.4, 7.6, 8.4], "r²SCAN+rVV10": [-0.22, 0.62, 6.6, 7.8, 8.6], "optB88-vdW": [-0.13, 0.65, 6.3, 7.5, 8.4], "RPBE": [-0.18, 0.63, 6.5, 7.7, 8.5], "bonds_at_the_saddle": "C–C 2.04 Å", "log10_prefactor": 13.3}, {"step": "CC(CF3)O* + CF3CO* → CF3C(O)CC(CF3)O*", "rev-vdW-DF2": [0.19, 0.8, 3.9, 5.4, 6.4], "r²SCAN+rVV10": [0.28, 0.83, 3.6, 5.1, 6.2], "optB88-vdW": [0.11, 0.8, 3.9, 5.3, 6.4], "RPBE": [0.24, 1.01, 1.6, 3.5, 4.8], "bonds_at_the_saddle": "C–C 1.98 Å", "log10_prefactor": 12.4}, {"step": "Zn(C2H5)2(g) → Zn(C2H5)2*", "rev-vdW-DF2": [-1.87, 0.0, 4.9, 4.8, 4.8], "r²SCAN+rVV10": [-2.52, 0.0, 4.9, 4.8, 4.8], "optB88-vdW": [-1.81, 0.0, 4.9, 4.8, 4.8], "RPBE": [-0.04, 0.0, -0.4, -0.4, -0.4]}, {"step": "Zn(C2H5)2* → Zn(C2H5)* + C2H5*, with no saddle by assumption", "note": "Many starts of Zn(C2H5)2* fell apart as they relaxed on the learned potential PET-MAD, so the simulation lets it split and rejoin with no saddle, beside any path that has one. DFT didn't test that.", "reaction_energy_eV": {"rev-vdW-DF2": -0.72, "r²SCAN+rVV10": -0.47, "optB88-vdW": -0.82, "RPBE": -1.34}}, {"step": "C2H5* → C2H4* + H*", "rev-vdW-DF2": [-0.31, 0.41, 9.2, 9.8, 10.2], "r²SCAN+rVV10": [-0.38, 0.36, 9.7, 10.2, 10.6], "optB88-vdW": [-0.25, 0.52, 8.0, 8.8, 9.4], "RPBE": [-0.13, 0.57, 7.4, 8.3, 8.9], "bonds_at_the_saddle": "C–H 1.51 Å", "log10_prefactor": 13.4}, {"step": "CF3C(O)CC(CF3)O* + H* → hfac*", "rev-vdW-DF2": [0.09, 0.77, 4.9, 6.3, 7.2], "r²SCAN+rVV10": [0.07, 0.76, 5.0, 6.3, 7.3], "optB88-vdW": [0.1, 0.87, 3.8, 5.4, 6.4], "RPBE": [0.44, 1.09, 1.6, 3.5, 4.8], "bonds_at_the_saddle": "C–H 1.54 Å", "log10_prefactor": 13.1}, {"step": "Zn(C2H5)* + hfac* → Zn(C2H5)(hfac)*", "rev-vdW-DF2": [-0.24, 0.13, 10.8, 11.1, 11.2], "r²SCAN+rVV10": [-0.42, 0.13, 10.8, 11.1, 11.2], "optB88-vdW": [-0.28, 0.07, 11.4, 11.5, 11.6], "RPBE": [-0.02, 0.21, 9.9, 10.3, 10.6], "bonds_at_the_saddle": "Zn–O 2.31 Å", "log10_prefactor": 12.2}, {"step": "Zn(C2H5)(hfac)* → Zn(C2H5)(hfac)(g)", "rev-vdW-DF2": [2.58, 2.58, -6.8, -2.0, 1.3], "r²SCAN+rVV10": [3.47, 3.47, -16.2, -9.8, -5.3], "optB88-vdW": [2.6, 2.6, -6.9, -2.1, 1.2], "RPBE": [-0.1, 0.0, 13.0, 13.1, 13.1], "log10_prefactor": 20.7}, {"step": "C2H4* → C2H4(g)", "rev-vdW-DF2": [1.39, 1.39, 2.7, 5.1, 6.8], "r²SCAN+rVV10": [1.6, 1.6, 0.4, 3.2, 5.2], "optB88-vdW": [1.35, 1.35, 3.1, 5.5, 7.1], "RPBE": [0.61, 0.61, 11.0, 12.0, 12.7], "log10_prefactor": 17.3}]}]}, "competing_reactions": {"fastest_steps_of_each_reactant_and_ligand": {"Ir(hfac)(CO)2*": [{"step": "Ir(hfac)(CO)2* → Ir(hfac)(CO)* + CO*", "values": "as above"}, {"step": "Ir(hfac)(CO)2* → Ir(CO)2* + hfac*", "note": "Its top is the highest of several saddles.", "rev-vdW-DF2": [0.14, 0.85, 4.2, 5.8, 6.9], "r²SCAN+rVV10": [0.12, 0.81, 4.6, 6.1, 7.2], "optB88-vdW": [0.18, 0.87, 3.9, 5.6, 6.7], "RPBE": [-0.08, 0.88, 3.9, 5.5, 6.7], "bonds_at_the_saddle": "Ir–O 2.31 Å", "log10_prefactor": 13.3}, {"step": "Ir(hfac)(CO)2* → Ir(CF3C(O)CC(CF3)O)(CO)2* + H*", "rev-vdW-DF2": [-0.1, 1.06, 3.5, 5.3, 6.6], "r²SCAN+rVV10": [-0.16, 1.05, 3.7, 5.4, 6.7], "optB88-vdW": [0.01, 1.18, 2.2, 4.2, 5.6], "RPBE": [-0.15, 1.0, 4.1, 5.8, 7.0], "bonds_at_the_saddle": "C–H 1.47 Å", "log10_prefactor": 14.6}, {"step": "Ir(hfac)(CO)2* → Ir(hfac)(CO)2(g)", "rev-vdW-DF2": [2.85, 2.85, -10.7, -5.4, -1.8], "r²SCAN+rVV10": [3.62, 3.62, -18.9, -12.2, -7.5], "optB88-vdW": [2.84, 2.84, -10.7, -5.4, -1.7], "RPBE": [0.07, 0.07, 13.0, 13.1, 13.1], "log10_prefactor": 19.6}], "Zn(C2H5)2*": [{"step": "Zn(C2H5)2* → Zn(C2H5)* + C2H5*", "note": "In DFT further bonds parted beyond its top.", "rev-vdW-DF2": [-0.72, 0.03, 12.2, 12.2, 12.3], "r²SCAN+rVV10": [-0.47, 0.11, 11.4, 11.6, 11.7], "optB88-vdW": [-0.82, 0.01, 12.4, 12.4, 12.4], "RPBE": [-1.34, 0.03, 12.2, 12.3, 12.3], "bonds_at_the_saddle": "Zn–C 2.75 Å", "log10_prefactor": 12.5}, {"step": "Zn(C2H5)2* → Zn(C2H5)2(g)", "rev-vdW-DF2": [1.87, 1.87, -1.2, 2.2, 4.6], "r²SCAN+rVV10": [2.52, 2.52, -8.1, -3.5, -0.3], "optB88-vdW": [1.81, 1.81, -0.5, 2.8, 5.1], "RPBE": [0.04, 0.04, 13.0, 13.1, 13.1], "log10_prefactor": 18.7}], "CO*": [{"step": "CO* → CO(g)", "values": "as above"}, {"step": "CO* → C* + O*", "rev-vdW-DF2": [1.25, 3.12, -20.5, -14.8, -10.8], "r²SCAN+rVV10": [1.18, 3.24, -21.8, -15.9, -11.8], "optB88-vdW": [1.36, 3.23, -21.7, -15.8, -11.7], "RPBE": [1.66, 3.49, -24.5, -18.1, -13.6], "bonds_at_the_saddle": "C–O 1.82 Å", "log10_prefactor": 12.6}], "hfac*": [{"step": "hfac* → CHC(CF3)O* + CF3CO*", "rev-vdW-DF2": [-0.39, 0.44, 8.8, 9.6, 10.2], "r²SCAN+rVV10": [-0.33, 0.55, 7.6, 8.6, 9.3], "optB88-vdW": [-0.39, 0.38, 9.4, 10.1, 10.6], "RPBE": [-1.02, 0.1, 12.4, 12.6, 12.7], "bonds_at_the_saddle": "C–C 2.14 Å", "log10_prefactor": 13.5}, {"step": "hfac* → CF3C(O)CC(CF3)O* + H*", "rev-vdW-DF2": [-0.09, 0.68, 7.6, 8.6, 9.4], "r²SCAN+rVV10": [-0.07, 0.7, 7.4, 8.5, 9.3], "optB88-vdW": [-0.1, 0.78, 6.6, 7.8, 8.6], "RPBE": [-0.44, 0.65, 7.9, 8.9, 9.6], "bonds_at_the_saddle": "C–H 1.54 Å", "log10_prefactor": 14.6}], "C2H5*": [{"step": "C2H5* → CH3CH* + H*", "rev-vdW-DF2": [-0.16, 0.33, 10.2, 10.6, 10.9], "r²SCAN+rVV10": [-0.24, 0.26, 11.0, 11.3, 11.5], "optB88-vdW": [-0.07, 0.44, 9.0, 9.6, 10.1], "RPBE": [-0.01, 0.45, 8.9, 9.6, 10.0], "bonds_at_the_saddle": "C–H 1.48 Å", "log10_prefactor": 13.5}, {"step": "C2H5* → C2H4* + H*", "values": "as above"}, {"step": "C2H5* → CH2* + CH3*", "rev-vdW-DF2": [0.11, 1.4, -1.2, 1.3, 3.1], "r²SCAN+rVV10": [0.05, 1.41, -1.3, 1.2, 3.0], "optB88-vdW": [0.16, 1.5, -2.3, 0.5, 2.4], "RPBE": [0.23, 1.57, -3.0, -0.1, 1.9], "bonds_at_the_saddle": "C–C 1.88 Å", "log10_prefactor": 13.6}]}, "the_precursor_alone": {"about": "One dose and purge of the precursor on the clean face at 400 °C, in rev-vdW-DF2's simulation.", "gases_given_off_less_taken_up_per_nm2": {"CO(g)": 6.2, "Ir(hfac)(CO)2(g)": -3.1, "CF3CHO(g)": 2.1, "H2(g)": 0.48, "CO2(g)": 0.32, "HF(g)": 0.11, "O2(g)": 0.1}, "left_on_each_nm2": {"CF*": 4.5, "CF3C(O)CC(CF3)O*": 1.1, "O*": 0.77, "CC(CF3)O*": 0.41, "CF3CO*": 0.15}, "one_of_its_routes": "Ir(hfac)(CO)2(g) → Ir(s) + CF3C(O)CC(CF3)O* + 2 CO(g) + 1/2 H2(g)", "steps": [{"step": "Ir(hfac)(CO)2(g) → Ir(hfac)(CO)2*", "values": "as above"}, {"step": "Ir(hfac)(CO)2* → Ir(hfac)(CO)* + CO*", "values": "as above"}, {"step": "Ir(hfac)(CO)* → Ir(CO)* + hfac*", "note": "Its top is the highest of several saddles.", "rev-vdW-DF2": [0.27, 0.68, 5.7, 6.9, 7.8], "r²SCAN+rVV10": [0.24, 0.67, 5.9, 7.1, 7.9], "optB88-vdW": [0.35, 0.74, 5.1, 6.4, 7.4], "RPBE": [0.34, 0.74, 5.1, 6.4, 7.4], "bonds_at_the_saddle": "Ir–O 3.19 Å", "log10_prefactor": 13.0}, {"step": "hfac* → CF3C(O)CC(CF3)O* + H*", "values": "as above"}, {"step": "Ir(CO)* → Ir* + CO*", "rev-vdW-DF2": [0.11, 0.48, 7.4, 8.2, 8.8], "r²SCAN+rVV10": [0.08, 0.45, 7.6, 8.4, 9.0], "optB88-vdW": [0.12, 0.52, 6.9, 7.9, 8.5], "RPBE": [0.26, 0.73, 4.7, 6.0, 7.0], "bonds_at_the_saddle": "Ir–C 2.27 Å", "log10_prefactor": 12.4}, {"step": "CO* → CO(g)", "times": "2", "values": "as above"}, {"step": "2 H* → H2*", "times": "1/2", "values": "as above"}, {"step": "H2* → H2(g)", "times": "1/2", "values": "as above"}, {"step": "Ir* → Ir(s)", "values": "as above"}]}, "by_thermodynamics": {"about": "Each reactant's most favourable overall reaction by itself or with the film, whatever its rate, among the calculated solids and this network's gases, by rev-vdW-DF2's free energy at 300 °C.", "Ir(hfac)(CO)2": {"reaction": "Ir(hfac)(CO)2(g) → 5/6 IrF6(s) + 1/6 Ir(s) + 5 C(s) + 2 CO2(g) + HF(g)", "electronic energy, and free energy at 200, 300 and 400 °C with each gas at 1 bar, in eV": {"rev-vdW-DF2": [-0.59, -1.8, -2.03, -2.26], "r²SCAN+rVV10": [-0.62, -1.82, -2.05, -2.28], "optB88-vdW": [-0.9, -2.1, -2.33, -2.56], "RPBE": [0.02, -1.19, -1.42, -1.65]}, "agreement": "The functionals agree on the sign at 300 °C, where they differ by up to 0.91 eV, or 46% of its mean size."}, "Zn(C2H5)2": {"reaction": "2/11 Ir(s) + Zn(C2H5)2(g) → 1/11 Ir2Zn11(s) + 3/2 C(s) + 5/2 CH4(g)", "electronic energy, and free energy at 200, 300 and 400 °C with each gas at 1 bar, in eV": {"rev-vdW-DF2": [-2.48, -3.25, -3.39, -3.53], "r²SCAN+rVV10": [-2.74, -3.51, -3.65, -3.79], "optB88-vdW": [-2.48, -3.25, -3.39, -3.52], "RPBE": [-2.07, -2.83, -2.97, -3.11]}, "agreement": "The functionals agree on the sign at 300 °C, where they differ by up to 0.68 eV, or 20% of its mean size."}}, "decomposition_in_the_gas": {"method": "Single points in Gaussian bases in our DFT code, on PBE0-D3(BJ) structures, for the single steps that a search with the learned potential OrbMol-v2 found likeliest. Saddles have transition-state theory's rates, and bonds that break without one a ceiling, from rejoining at every collision. The rates are for 10 Pa of the vapour in 100 Pa of N2, and are forward ones alone, so less is lost where the products rejoin. Surfaces, chains and routes of several steps aren't counted, and can be far faster. Against 5 measured rates of silanes' and aluminium alkyls' eliminations at high pressure, the rates were off by a mean factor of 18.1 in ωB97M-V, 19.8 in PBE0-D3(BJ) and 86.0 in r²SCAN-D4. As free-energy barriers, in ωB97M-V, 8 differences between them of over 0.2 eV (0.68 on average) were 29% off, and 100% had the right sign. So ωB97M-V missed our pass mark (tenfold, with differences under 50% off and 85% right in sign). No transition metal's rate was checked, nor the slowing at low pressure. These rates aren't in the simulation.", "Ir(hfac)(CO)2": {"fastest_at_400_°C": "Ir(hfac)(CO)2 → Ir(hfac)(CO) + CO", "log10 of a ceiling on the calculated channels' forward rate per second at 200, 300 and 400 °C": {"ωB97M-V": [-11.9, -6.6, -2.9], "PBE0-D3(BJ)": [-14.6, -9.0, -4.9], "r²SCAN-D4": [-12.3, -7.7, -4.5], "ωB97M(2)": [-13.8, -8.2, -4.3], "CCSD(T)": [-13.0, -7.5, -3.6]}}, "Zn(C2H5)2": {"fastest_at_400_°C": "Zn(C2H5)2 → Zn(C2H5) + C2H5", "doubts": ["The total lacks Zn(C2H5)2 → Zn(CH3CH) + C2H6, which has no rate but may be faster."], "log10 of a ceiling on the calculated channels' forward rate per second at 200, 300 and 400 °C": {"ωB97M-V": [-8.5, -4.7, -1.7], "PBE0-D3(BJ)": [-8.0, -4.0, -0.7], "r²SCAN-D4": [-6.4, -2.9, 0.0], "ωB97M(2)": [-8.7, -5.0, -2.1], "CCSD(T)": [-8.4, -4.7, -2.1]}}}}, "simulated_growth": {"about": "Simulated every 25 °C. Growth is the metal's atoms a nm² in the last cycle, and counts from 0.15. It's unlimited, as in chemical vapour deposition, if it's over 30 or if a dose of the precursor by itself still deposits over a quarter as much after 200 to 1,900 s of it, on the shared steps, which lack any traps or routes that this cycle's add. That deposit may then still be changing, by tenfold or more. What one reactant deposits otherwise is named at about that share, and etching is a net loss of the metal. Such rates assume an endless supply of gas. Self-limited growth needn't be saturated, since the cycle may clear the residues that stop a reactant by itself. A window is where growth is self-limited, the metal's share of the deposit is within 9 at.% of the film's, the precursor doesn't go on depositing with its residues, and no foreign solid is named. One is named only if it's favoured at the end of every dose (in unlimited growth, of the precursor's), among the elements and the incomplete set of compounds, nearly all binary, that were calculated. The face also has to hold over one atom a nm² of each of its foreign elements, even if only in whole ligands, so a solid may be favoured within a window too. Of several, the one that gains most for each of its atoms is named, though another may be more stable. Wherever growth passed those tests as self-limited, up to five cycles were also run with the precursor's dose 100 times as long, and likewise with that of any co-reactant with Al or Zn. The precursor's part of a deposit is its metal, and that co-reactant's is all the rest. Unless that part was then under 4.5 atoms a nm², or under 7.5 times the usual growth, whole runs followed with the dose 10 and 100 times as long, and one that swings gives its mean. A rise from one length to the next is steep if each usual dose's length adds over 0.15 atoms a nm², and over a quarter of the usual growth. Growth doesn't count as self-limited where that part passes 45 atoms a nm² (80 for the precursor on a metal, with a co-reactant of Si or B, or with one of Al or Zn where the precursor alone deposits under 0.15) with or after a steep rise, even if it then levels off. Where the hundredfold dose gave under 45, but over 13.5 and over 22.5 times the usual growth, a dose 1,000 times as long was run too, which counts only if its own rise is steep. All those runs start from the clean face, which a longer dose can poison sooner, so a rise can be missed. The amounts are given up to 400 °C, and not for the further runs. All four functionals put every checked deposition from a halide, a carbonyl or RuO4 too far uphill, by about half of its enthalpy's mean size, so a lack of growth, or etching, may be false even where they agree.", "doubt": "The precursor's carbon has no sink in the model's main runs, so any that stays shuts the face, and limits the growth by assumption. A lack of deposition by the precursor alone, or a window's upper end, is therefore no sign that it's stable. In the other limit, if its carbon can also become graphite with no barrier, which may be too easy, the precursor alone still stops up to 650 °C in rev-vdW-DF2. Other residues, or fragments that don't reach bare C, can still shut the face, so that is no sign of stability either. Zn leaves as fast as its vapour pressure in the model allows at 50 °C in rev-vdW-DF2; 200 to 650 °C in r²SCAN+rVV10. That rate is an upper bound, and the pressure can be several powers of ten off, so any etching, onset or end of growth there is unsure.", "rev-vdW-DF2": {"outcomes": {"50 to 300 °C": "no growth of Ir, with solid C favoured", "325 to 650 °C": "self-limited growth, with solid C favoured"}, "°C": [100, 150, 200, 250, 300, 350, 400], "Ir in a cycle": [0, 0, 0, 0, 0.023, 0.37, 0.5], "Ir from the precursor alone, with no sink for its carbon": [0, 0.011, 0, 0, 0, 0, 0], "Ir from the precursor alone, if its residues can form solids, and its carbon graphite, with no barrier": [0, 0.013, 0, 0, 0, 0, 0], "still_changing_in_the_last_cycle": "50 °C", "C left in broken ligands by its first dose": [6.0, 6.3, 6.9, 11, 12, 12, 11], "at_300_°C_where_the_cycles_give_no_growth": {"left_on_each_nm2": {"Zn*": 15, "CH*": 6.7, "CHC*": 0.51, "CH2C*": 0.43}, "most_limiting_step": "C2H2* → C2H2(g), in the dose and purge of Zn(C2H5)2. Its barrier on the bare face is 3.06 eV. Made ten times faster both ways, it raises the growth a few cycles later from 0.023 to 0.29, the most of 29 tried that pile up no residue. Over the last 20 of 200 more cycles the mean growth is 0.29 with that haste, and 0.023 without."}}, "r²SCAN+rVV10": {"outcomes": {"50 to 75 °C": "no growth of Ir, with solid C favoured", "100 to 350 °C": "the cycles deposit an excess of the co-reactant's metal, with solid C favoured; the co-reactant by itself, from the clean face, goes on depositing its own metal", "375 to 625 °C": "the cycles deposit an excess of the co-reactant's metal, off the film's composition, with solid C favoured; the co-reactant by itself, from the clean face, goes on depositing its own metal", "650 °C": "growth, with solid C favoured; the deposit rises steeply with a longer dose of Zn(C2H5)2, to several layers"}, "°C": [100, 150, 200, 250, 300, 350, 400], "Ir in a cycle": [0, 0, 0, 0, 0, 0.1, 0.79], "Zn in a cycle": [1.1, 16, 210, 1800, 12000, 59000, 230000], "Ir from the precursor alone, with no sink for its carbon": [0, 0, 0, 0, 0, 0, 0], "Ir from the precursor alone, if its residues can form solids, and its carbon graphite, with no barrier": [0, 0, 0.0057, 0, 0, 0, 0], "atoms from Zn(C2H5)2 alone, in one dose after a long exposure of the clean face": [0.99, 20, 210, 1800, 12000, 59000, 240000], "still_changing_in_the_last_cycle": "50 to 75 and 450 °C", "C left in broken ligands by its first dose": [6.8, 6.3, 6.6, 8.8, 12, 12, 12], "at_75_°C_where_the_cycles_give_no_growth": {"left_on_each_nm2": {"Zn*": 16, "CH3C*": 7.6, "Zn(C2H5)*": 4.2, "H*": 0.55}}}, "optB88-vdW": {"outcomes": {"50 to 250 °C": "no growth of Ir, with solid C favoured", "275 to 650 °C": "self-limited growth, with solid C favoured"}, "°C": [100, 150, 200, 250, 300, 350, 400], "Ir in a cycle": [0, 0, 0, 0, 2.3, 3.2, 1.2], "Ir from the precursor alone, with no sink for its carbon": [0, 0.016, 0, 0, 0, 0, 0], "Ir from the precursor alone, if its residues can form solids, and its carbon graphite, with no barrier": [0, 0.018, 0, 0, 0, 0, 0], "C left in broken ligands by its first dose": [6.4, 6.5, 7.6, 12, 13, 13, 12], "at_250_°C_where_the_cycles_give_no_growth": {"left_on_each_nm2": {"Zn*": 16, "CH*": 3.5, "CH3C*": 2.5, "CH2C*": 1.5}, "most_limiting_step": "C2H2* → C2H2(g), in the dose and purge of Zn(C2H5)2. Its barrier on the bare face is 2.89 eV. Made ten times faster both ways, it raises the growth a few cycles later from 0.00016 to 0.12, the most of 27 tried that pile up no residue. Over the last 20 of 200 more cycles the mean growth is 0.12 with that haste, and 0.00016 without."}}, "RPBE": {"outcomes": {"50 to 650 °C": "no growth of Ir, with solid C favoured"}, "°C": [100, 150, 200, 250, 300, 350, 400], "Ir in a cycle": [0, 0, 0, 0, 0, 0, 0], "Ir from the precursor alone, with no sink for its carbon": [0, 0, 0, 0, 0, 0, 0], "Ir from the precursor alone, if its residues can form solids, and its carbon graphite, with no barrier": [0, 0, 0, 0, 0, 0, 0], "C left in broken ligands by its first dose": [0, 0, 0, 0, 0, 0, 0], "at_400_°C_where_the_cycles_give_no_growth": {"left_on_each_nm2": {"C*": 3.9}, "most_limiting_step": "Ir(hfac)(CO)2* → Ir(CF3C(O)CC(CF3)O)(CO)2* + H*, in the dose and purge of Ir(hfac)(CO)2. Its barrier on the bare face is 1.00 eV. Made ten times faster both ways, it raises the growth a few cycles later from 1.9e-07 to 4.1e-07, the most of 45 tried that pile up no residue. Over the last 20 of 200 more cycles the mean growth is 4.1e-07 with that haste, and 1.9e-07 without."}}, "rev-vdW-DF2, if every adsorbate crowds every other": {"50 to 300 °C": "no growth of Ir, with solid C favoured", "325 to 450 °C": "self-limited growth, with solid C favoured", "475 to 575 °C": "no growth of Ir, with solid C favoured", "600 to 650 °C": "self-limited growth, with solid C favoured"}}, "one_simulated_cycle": {"about": "Cycle 100 of rev-vdW-DF2's simulation at 375 °C, on each nm². Only the largest amounts are given.", "doses": [{"dose": "Ir(hfac)(CO)2", "gases_given_off_less_taken_up": {"Zn(g)": 2.6, "CO(g)": 1.0, "C2H2(g)": 0.57, "Ir(hfac)(CO)2(g)": -0.51, "H2(g)": 0.24, "CF3CHO(g)": 0.011}, "left_after_its_purge": {"CF*": 2.6, "C*": 1.4, "CH*": 1.0, "CC(CF3)O*": 0.91, "Zn*": 0.69, "C2*": 0.57}}, {"dose": "Zn(C2H5)2", "gases_given_off_less_taken_up": {"C2H4(g)": 370000, "Zn(C2H5)2(g)": -270000, "Zn(g)": 270000, "H2(g)": 220000, "C2H6(g)": 120000, "C2H2(g)": 63000, "CH4(g)": 0.71}, "left_after_its_purge": {"Zn*": 3.4, "CF*": 2.6, "CH*": 2.0, "C*": 1.8, "C2*": 0.5, "CHC*": 0.33}}]}, "simulated_window_up_to_400_°C": {"rev-vdW-DF2": "none", "r²SCAN+rVV10": "none", "optB88-vdW": "none", "RPBE": "none", "agreement": "No functional has one.", "rev-vdW-DF2, if every adsorbate crowds every other": "none", "self-limited growth, without the window's other conditions": {"rev-vdW-DF2": "325 to 400 °C", "r²SCAN+rVV10": "none", "optB88-vdW": "275 to 400 °C", "RPBE": "none"}}}